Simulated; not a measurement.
{"formula": "Ba3MnPu2O9", "space_group": "P321", "property": "orbital make-up of the electronic states", "method": {"name": "r²SCAN+U (U = 1.7 eV on Mn and 1 eV on Pu), with Löwdin's projections of the states", "program": "dft", "known_error": "We haven't tested it with a U on an f shell, and without a U another choice of orbitals often changes a share by 10 to 60% of itself, and typically moves a centre by 0.1 eV, or by 0.3 for an early metal's d and 0.7 for a metal's p."}, "notes": ["The DFT code projects the states on free atoms' orbitals, made orthogonal by Löwdin's method, and our own script averages over energy, so counts and shares are approximate.", "A shell's centre is the mean energy of the middle 80% of its filled states, over all its element's atoms, and its marks are the means around their 10% and 90% points. Its count includes its share of the bonds, so a formally empty shell has one too.", "What a shell has below the lowest energy that is counted, as in the 2s bands of N, O and F, is left out, so its count can be short.", "Energies are from the valence-band top, and states are counted down to −12 eV, or −17 for Ba 5p. A shell may have gaps between its marks, so its centre is a mean and needn't be a level. Weight in a distant band can pull a mark far out, and the centre too.", "The U lowers the filled states of the shell that it acts on and raises the empty ones, so these figures depend on its size.", "In reality the 5f states of Pu are much changed by spin–orbit coupling and by correlation, which are left out, so their figures are only a rough guide.", "The shares of the highest filled and the lowest empty state are means over any states that are degenerate with them. Those within 0.3 eV can differ, since a flatter band nearby can outweigh that state.", "The rest of the states lies in shells that aren't named, such as most elements' outer s, or in no orbital, as between the atoms. Most metals' empty p shells aren't projected on, so their neighbours' counts and shares take in part of that weight.", "The empty d shell of Ba is projected on for the shares, and not for the counts.", "The d shells of Ba and Pu are wide enough to take in part of the neighbours' states, so their weight in the filled states can be too high.", "These states are calculated without spin–orbit coupling, which would split Ba 5p.", "The remaining notes are on the crystal's structure and ground state.", "In our tests on oxides, the gap in r²SCAN with a U missed measured ones by 0.5 eV on average, and was about as often too wide as too narrow.", "r²SCAN+U can choose the wrong magnetic order, or give one to a crystal that really has none."], "caution": "The crystal's structure or ground state is in some doubt; see the notes after the results.", "structure": {"cell": {"a": 6.019, "c": 7.424}, "sites": [["Ba", "1a", 0, 0, 0], ["Ba", "2d", "1/3", "2/3", 0.347], ["Mn", "1b", 0, 0, 0.5], ["Pu", "2d", "1/3", "2/3", 0.8248], ["O", "3e", 0.52, 0, 0], ["O", "6g", 0.1596, 0.3332, 0.6644]], "relaxed_in": "r²SCAN+U (U = 1.7 eV on Mn and 1 eV on Pu)", "starting_structure": "a calculated one from the Alexandria database"}, "values": {"filled_shells": {"Ba 5p": {"electrons_per_atom": 5.9, "centre_eV": -12.18, "lower_mark_eV": -12.4, "upper_mark_eV": -11.5}, "Mn 3d": {"electrons_per_atom": 5.0, "centre_eV": -2.7, "lower_mark_eV": -4.6, "upper_mark_eV": -0.1}, "Pu 6d": {"electrons_per_atom": 1.6, "centre_eV": -3.95, "lower_mark_eV": -4.9, "upper_mark_eV": -2.6}, "Pu 5f": {"electrons_per_atom": 4.7, "centre_eV": -2.16, "lower_mark_eV": -3.8, "upper_mark_eV": -0.6}, "O 2p": {"electrons_per_atom": 4.9, "centre_eV": -3.04, "lower_mark_eV": -4.6, "upper_mark_eV": -1.4}}, "shares_within_0.3_eV_of_the_valence_band_top_percent": {"Mn 3d": 38, "Pu 5f": 29, "O 2p": 25, "Pu 6d": 1, "the rest": 6}, "shares_within_0.3_eV_of_the_conduction_band_bottom_percent": {"Pu 5f": 88, "O 2p": 7, "Ba 5d": 1, "the rest": 3}, "shares_of_the_highest_filled_state_percent": {"Mn 3d": 36, "Pu 5f": 33, "O 2p": 25, "the rest": 6}, "shares_of_the_lowest_empty_state_percent": {"Pu 5f": 79, "O 2p": 12, "Pu 6d": 1, "Ba 5d": 1, "the rest": 7}}, "ground_state": {"method": "r²SCAN+U", "program": "dft", "energy_above_hull_meV_per_atom": 56, "magnetic_order": "antiferromagnetic"}, "notes_on_the_results": {"notes": ["The highest energy at which Ba 5p holds most of the states is −11.92 eV, and the next band begins 6.55 eV above that.", "The remaining notes are on the crystal's structure and ground state.", "The crystal's relaxation began in space group P-3m1 with 15 atoms in the primitive cell, and didn't keep that symmetry.", "The ground state's moments on plutonium are the spins alone, without the orbital moments that spin–orbit coupling brings. The real moments on plutonium, and their order, may be quite different, or they may vanish.", "The electrons with a U may settle in several states, and this is the lowest that a search found in this cell. An order of f orbitals can distort a crystal far more here than it really does."]}, "run_times": {"this_property": ["r²SCAN+U single point with density of states, 2 runs (30 atoms, 75 k-points, 484-point k-mesh for the density of states, spin-polarised): 6.0 to 6.2 min each on 16 vCPUs (Intel Xeon).", "Of these, the runs added for the analysis of the shells (methods run: r²SCAN+U) used 99 vCPU-minutes.", "Of these, the runs added for the analysis of the band edges (methods run: r²SCAN+U) used 97 vCPU-minutes.", "A calculation may also rest on runs that weren't added for it."]}}